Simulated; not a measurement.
{"formula": "CuAuF5", "space_group": "P-1", "property": "electronic permittivity and Born charges", "method": {"name": "HSE06 perturbation theory, with the ions held, on the structure from r²SCAN, in its magnetic order", "program": "dft", "known_error": "In our tests of HSE06 on 15 magnetic insulators, beside four in which it gave no value or didn't finish, the electronic permittivity was typically 6% from the measured one, and no crystal's mean error was much over 10%, except in two compounds of Eu, whose values were 20 and 51% too high."}, "notes": ["The indices and the reflectance, at normal incidence, hold well below the gap and above the vibrations, and the polarisability is by Clausius and Mossotti's relation. A single permittivity is a mean over directions, and the single index and the reflectance follow from the mean electronic permittivity. The principal indices are listed lowest first, and the birefringence is their spread.", "Tensors have x along a and y in the plane of a and b, and a Born tensor is that of the atom at its site's listed position, with a row for each direction of the field. An element's sites are numbered in the structure's order.", "The structure's stability wasn't tested in HSE06.", "The values leave out spin–orbit coupling.", "The remaining notes are on the crystal's structure and ground state.", "r²SCAN can choose the wrong magnetic order, or give one to a crystal that really has none."], "caution": "Some of these results are doubtful; see the notes after them.", "values": {"electronic_permittivity": 2.79, "refractive_index": 1.67, "principal_refractive_indices": [1.503, 1.74, 1.758], "birefringence": 0.255, "reflectance_below_the_gap": 0.063, "electronic_polarisability_Å3_per_formula_unit": 8.55, "electronic_permittivity_tensor": [[2.63, 0.38, 0.07], [0.38, 2.69, -0.1], [0.07, -0.1, 3.05]], "born_charges_e": [{"site": "Cu", "mean": 2.5, "tensor": [[2.61, 0.27, 0.19], [0.03, 2.39, 0.12], [0.05, -0.3, 2.5]]}, {"site": "Au", "mean": 2.39, "tensor": [[2.19, 0.9, -0.07], [1.08, 2.07, -0.41], [0.15, 0.13, 2.93]]}, {"site": "F1", "mean": -1.14, "tensor": [[-2.03, -0.04, -0.05], [-0.03, -0.67, -0.08], [0.01, 0.03, -0.73]]}, {"site": "F2", "mean": -0.93, "tensor": [[-0.45, -0.14, 0.26], [-0.14, -0.88, 0.7], [0.26, 0.63, -1.47]]}, {"site": "F3", "mean": -0.94, "tensor": [[-0.93, -0.42, -0.29], [-0.4, -1.02, -0.52], [-0.36, -0.56, -0.88]]}]}, "structure": {"cell": {"a": 3.718, "b": 4.991, "c": 5.494, "alpha": 89.95, "beta": 83.06, "gamma": 71.27}, "sites": [["Cu", "1a", 0, 0, 0], ["Au", "1g", 0, 0.5, 0.5], ["F", "1d", 0.5, 0, 0], ["F", "2i", 0.1414, 0.6356, 0.1831], ["F", "2i", 0.1768, 0.7737, 0.6598]], "relaxed_in": "r²SCAN", "starting_structure": "a measured one from the Crystallography Open Database"}, "ground_state": {"method": "r²SCAN", "program": "dft", "energy_above_hull_meV_per_atom": 0, "magnetic_order": "antiferromagnetic"}, "notes_on_the_results": {"notes": ["Where the gap without exact exchange is narrow or closed, as it is here, HSE06's electronic permittivity can be far off.", "The remaining notes are on the crystal's structure and ground state.", "Without a U, the gap in r²SCAN of a compound with moments on an open d shell can be several times too narrow."]}, "run_times": {"this_property": ["HSE06 single point (14 atoms, 48 k-points, spin-polarised): 37 s on 16 vCPUs (AMD EPYC).", "HSE06 DFPT permittivity and Born charges with their ground state (14 atoms, 48 k-points, spin-polarised): 12 min on 32 vCPUs (AMD EPYC).", "Together these used 6.6 vCPU-hours."]}}